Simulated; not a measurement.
{"formula": "C3H9N9O2", "space_group": "P2_1", "property": "Bader charges", "method": {"name": "r²SCAN+rVV10, with Bader's analysis of the density", "program": "our DFT code", "known_error": "In our tests on over 100 crystals, our DFT code's and VASP's mean charges of an element differed by 0.01 e in the median, and by about 0.3 e at most, in perchlorates, where our DFT code's match a calculation with all the electrons."}, "notes": ["Sites are numbered by element in the order of the structure's list, and are given only where an element's atoms differ by 0.05 e or more.", "A Bader charge is not an oxidation state: in a salt it's usually smaller, and in an alloy it also counts how the atoms share the space.", "Our own script averages the atoms' charges, and gives any maximum of the density on a bond between two like atoms of a non-metal or metalloid to those atoms.", "The remaining notes are on the crystal's structure and ground state.", "In a crystal of molecules, the gap in r²SCAN+rVV10 was typically 35 to 45% narrower than by G₀W₀ in our tests."], "values": {"mean_charges_e": {"C": 1.21, "H": 0.37, "O": -0.6, "N": -0.64}, "charges_of_unlike_sites_e": {"C1": 1.51, "C2": 1.84, "C3": 0.29, "H1": 0.51, "H2": 0.5, "H3": 0.08, "H4": 0.51, "H5": 0.5, "H6": 0.52, "H7": 0.14, "H8": 0.47, "H9": 0.1, "O1": -0.64, "O2": -0.57, "N1": 0.62, "N2": -0.07, "N3": -0.66, "N4": -0.64, "N5": -0.62, "N6": -0.35, "N7": -1.34, "N8": -1.36, "N9": -1.33}, "mean_basin_volumes_Å3": {"C": 6.2, "H": 3.6, "O": 15.2, "N": 12.9}}, "structure": {"cell": {"a": 3.529, "b": 8.186, "c": 13.68, "beta": 93.52}, "sites": [["C", "2a", 0.0108, 0, 0.3151], ["C", "2a", 0.4025, 0.6605, 0.1181], ["C", "2a", 0.3814, 0.9501, 0.5549], ["H", "2a", 0.1103, 0.4544, 0.08], ["H", "2a", 0.1343, 0.6047, 0.9876], ["H", "2a", 0.1619, 0.9647, 0.6069], ["H", "2a", 0.3918, 0.5, 0.2295], ["H", "2a", 0.3643, 0.3904, 0.864], ["H", "2a", 0.3687, 0.188, 0.7427], ["H", "2a", 0.466, 0.3365, 0.4294], ["H", "2a", 0.4584, 0.8408, 0.0182], ["H", "2a", 0.5694, 0.0555, 0.5581], ["O", "2a", 0.0937, 0.7568, 0.8837], ["O", "2a", 0.1769, 0.3017, 0.2618], ["N", "2a", -0.0017, 0.7083, 0.7971], ["N", "2a", 0.0408, 0.8081, 0.4218], ["N", "2a", 0.0875, 0.3425, 0.6676], ["N", "2a", 0.0941, 0.5594, 0.7762], ["N", "2a", 0.1988, 0.0659, 0.3936], ["N", "2a", 0.2071, 0.9416, 0.4562], ["N", "2a", 0.2292, 0.558, 0.0537], ["N", "2a", 0.4863, 0.6115, 0.209], ["N", "2a", 0.4953, 0.8102, 0.0895]], "relaxed_in": "r²SCAN+rVV10", "starting_structure": "a measured one from the Crystallography Open Database"}, "ground_state": {"method": "r²SCAN+rVV10", "program": "our DFT code", "energy_above_hull_meV_per_atom": 296, "magnetic_order": "none"}, "run_times": {"this_property": ["Our DFT code, r²SCAN+rVV10 single point with Bader charges (46 atoms, 96 k-points): 23 s on 16 vCPUs (AMD EPYC)."]}}